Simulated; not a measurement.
{"material": "amorphous SiO₂/largely crystalline HfO₂ with an oxide layer of 75% Gd and 25% In", "family": "dipole layers between amorphous silica and largely crystalline hafnia", "design": {"dopant": "Gd", "codopant": "In", "share": 25}, "added_cations_1e14_per_cm2": {"Gd": 5.44, "In": 1.81}, "method": "Learned potentials made this structure. NEP89 quenched the two films, and PET-MAD relaxed them, and then, with every mass set to 25 u, melted the middle of the stack at 5000 K, held it at 3200 K for 4.5 ps, cooled it to 1400 K in 9 ps and then to 100 K, and relaxed it. r²SCAN in VASP at 420 eV (PAW, Γ point, dipole correction) then relaxed it for up to 12 steps, towards 0.12 eV/Å. Atoms tagged 0 stayed where the potentials put them, and those tagged 2 moved as one body. A threshold shift is the vacuum step of a blank, which is the same stack with a layer of HfO₂, less this stack's. The learned potential is poor for open 4f shells, so it melted Y in place of Gd, and only the DFT relaxation tells the two apart. There Gd is trivalent, with its 4f electrons held in the core, so their levels are left out of the gap. Our DFT code has no PAW file of Eu, Gd or Yb with 4f in the core, so VASP calculated these cells. The undoped ones are our DFT code's.", "check_against_measurements": "This method missed its check: for six elements, differences between mean shifts were 0.32 V off, where 0.25 was allowed and predicting no change gives 0.44. That supports a large change's direction, and not its size. The other quantities are unchecked. Measured with Gd alone, in other stacks: about −0.35 V from a cap of unknown dose, though +0.11 V without the gate's silicon overlayer (Caraveo-Frescas et al., Applied Physics Letters, 2012). No measured shift was compared for In.", "limits": "There is no silicon channel, gate metal or fixed charge, and the layer was put at the interface by hand. The potentials have no explicit long-range electrostatics. PET-MAD's energies favour large dipoles more than r²SCAN's do, so it probably exaggerates differences between layers. The slab's free faces can set its gap. The melt's height is fixed by an assumed volume for each oxide, which the added thickness mostly repeats.", "note": "This is one small glass. Its step scatters from glass to glass by 0.6 to 1.2 V, depending on the layer, so only the mean of many is a prediction. A state's shares are of its weight inside VASP's PAW spheres, and another division would give other shares.", "zero_of_the_shifts": "The blank only adds HfO₂ to HfO₂, which should shift nothing, yet its vacuum step lies 0.26 ± 0.05 V from that of the stack with no layer, for an unknown cause. So the zero of these shifts is unsure by about that much, and those from the blank were mostly more negative than the measured ones.", "threshold_shift_of_all_cells_V": {"mean": -0.324, "standard_error": 0.075, "cells": 127, "mean_from_the_stack_with_no_layer": -0.064}, "r2SCAN": {"vacuum_step_hafnia_less_silica_eV": -0.262, "slab_gap_eV": 2.834, "highest_filled_state_shares": {"O": 0.9, "Si": 0.0, "Hf": 0.07, "Gd": 0.03, "In": 0.0}, "lowest_empty_state_shares": {"O": 0.4, "Si": 0.01, "Hf": 0.04, "Gd": 0.03, "In": 0.52}, "threshold_shift_V": -1.027, "largest_force_left_eV_per_angstrom": 0.245, "dopants": {"Gd": {"effective_coordination_number": 5.24, "oxygen_bond_angstrom": 2.262, "share_of_its_oxygens_on_Si": 0.5, "share_of_its_oxygens_on_Hf": 0.5}, "In": {"effective_coordination_number": 3.92, "oxygen_bond_angstrom": 2.124, "share_of_its_oxygens_on_Si": 0.38, "share_of_its_oxygens_on_Hf": 0.5}}, "Si_O_Si_bridges": 40, "oxygens_on_one_Si": 15, "O_O_bonds": 0}, "structure_from_the_learned_potentials": {"cell_angstrom": [10.5, 10.5, 29.0], "elements": "O O O Si O Si Si Si Si O O O Si O O Si O O Si O Si O O Si O Si O Si O Si O O O O O Si O O Si O Si O O O O O O Si O O O O O O O Si O Si Si Si Si O Si O O O O O Si O O O O Hf O Hf Hf O O O O O O O O O Hf Hf O O O Hf O Hf O O O O Hf O Hf O O O Hf O Hf Hf O O O O Hf Hf Hf O Hf Hf O Hf O O O Hf Hf Hf O O O Hf O Hf O O O O O O O O Hf O O O O O Gd O In Gd Gd O Gd O Gd O O O O Gd O In O O", "tags": "10100111100101111100001100001000111111010101001000010001111010110101010022122122122221112121112222212211211121221221111211112212122111212111122211111111111111111111", "positions_angstrom": [[5.665, 6.571, 10.193], [8.64, 5.703, 7.616], [1.991, 9.776, 9.309], [5.654, 4.928, 6.806], [6.681, 10.021, 8.915], [5.426, 0.476, 8.901], [9.323, 9.306, 15.694], [4.13, 6.441, 10.682], [1.73, 4.877, 9.318], [6.353, 4.644, 8.252], [8.553, 8.902, 7.497], [1.5, 3.123, 18.047], [1.719, 0.686, 8.597], [7.189, 5.039, 16.076], [7.703, 6.34, 11.981], [10.096, 0.25, 10.88], [3.446, 7.965, 16.427], [1.288, 2.4, 12.665], [2.967, 1.622, 6.028], [2.766, 3.223, 5.716], [8.082, 9.222, 8.995], [2.188, 3.916, 8.085], [7.88, 7.843, 9.806], [1.426, 2.56, 11.08], [8.873, 7.211, 5.468], [7.969, 4.474, 8.462], [9.904, 9.843, 5.456], [2.728, 4.519, 6.67], [4.273, 8.195, 19.429], [0.227, 0.651, 5.998], [0.451, 7.987, 6.838], [4.494, 1.259, 5.534], [6.385, 4.19, 11.546], [9.296, 10.019, 9.696], [8.399, 4.552, 10.013], [3.203, 8.731, 9.077], [0.805, 1.336, 9.995], [6.289, 8.566, 11.852], [8.563, 2.838, 6.075], [2.386, 1.266, 15.936], [8.208, 5.837, 6.045], [5.196, 1.176, 10.369], [2.876, 1.287, 7.622], [3.729, 0.68, 12.61], [8.455, 3.114, 7.688], [5.592, 3.574, 5.94], [4.176, 4.79, 19.87], [9.53, 8.482, 6.284], [0.432, 0.506, 7.613], [6.58, 5.996, 5.998], [1.726, 0.815, 5.335], [3.542, 7.977, 10.502], [4.114, 5.325, 6.932], [0.811, 6.047, 8.624], [7.326, 1.817, 5.659], [6.872, 7.388, 10.976], [4.356, 3.098, 12.482], [4.161, 1.754, 11.49], [6.216, 1.281, 14.929], [1.43, 6.865, 7.372], [5.225, 4.488, 12.608], [1.761, 5.754, 6.221], [7.938, 4.709, 11.582], [0.971, 3.992, 10.442], [8.563, 4.352, 5.389], [2.822, 8.238, 13.628], [5.712, 1.647, 7.773], [4.339, 9.777, 8.584], [5.797, 2.002, 6.202], [8.796, 4.058, 12.732], [2.737, 7.598, 8.002], [9.898, 2.016, 5.693], [8.158, 3.087, 21.851], [9.632, 10.086, 23.236], [9.54, 8.449, 19.825], [9.634, 3.086, 23.236], [1.795, 8.336, 22.133], [9.215, 9.807, 17.3], [0.428, 4.834, 23.603], [2.908, 6.586, 21.848], [9.32, 6.746, 17.996], [5.629, 6.588, 21.654], [8.487, 1.337, 23.664], [3.236, 4.836, 23.662], [8.156, 6.589, 21.852], [3.331, 4.626, 15.298], [5.307, 3.055, 19.538], [2.718, 1.332, 17.945], [0.427, 8.337, 23.606], [7.4, 1.342, 16.041], [5.628, 10.086, 21.655], [5.343, 10.129, 19.545], [4.576, 5.622, 17.566], [0.2, 6.562, 19.524], [0.381, 3.085, 21.648], [5.676, 1.336, 23.611], [2.91, 3.086, 21.848], [8.487, 8.338, 23.665], [4.382, 3.085, 23.238], [4.184, 1.352, 19.635], [7.045, 1.337, 22.14], [3.234, 1.337, 23.661], [5.05, 2.397, 15.278], [7.912, 8.372, 15.589], [7.046, 4.837, 22.138], [5.392, 7.557, 14.593], [5.458, 6.498, 19.476], [8.122, 8.349, 18.41], [0.379, 10.085, 21.649], [9.63, 4.811, 19.716], [0.379, 6.587, 21.649], [8.488, 4.839, 23.663], [7.883, 1.449, 18.018], [7.043, 8.338, 22.141], [1.797, 4.834, 22.133], [1.482, 1.325, 19.943], [2.785, 4.746, 18.386], [2.677, 8.442, 18.187], [9.418, 1.126, 19.456], [4.379, 10.086, 23.239], [6.785, 8.33, 20.061], [9.184, 2.992, 17.874], [6.757, 4.896, 19.929], [5.317, 4.183, 16.275], [1.796, 1.336, 22.132], [9.632, 6.587, 23.236], [6.605, 7.1, 17.872], [5.676, 4.835, 23.608], [6.734, 10.003, 18.062], [4.379, 6.585, 23.238], [5.631, 3.085, 21.654], [0.218, 10.111, 19.579], [4.0, 3.098, 17.764], [1.482, 10.077, 17.998], [3.234, 8.336, 23.66], [1.549, 8.338, 19.997], [0.427, 1.337, 23.604], [6.738, 1.392, 19.872], [1.56, 4.832, 20.026], [0.414, 9.838, 11.892], [0.064, 3.009, 19.47], [2.907, 10.086, 21.849], [8.156, 10.087, 21.852], [5.675, 8.336, 23.613], [9.585, 0.081, 14.667], [9.24, 1.396, 11.544], [1.115, 9.617, 13.91], [2.951, 2.289, 10.543], [7.164, 6.515, 14.651], [5.503, 8.826, 16.474], [2.961, 2.544, 14.399], [6.851, 1.572, 13.492], [4.742, 9.241, 13.112], [6.514, 3.132, 17.87], [8.107, 4.896, 18.111], [1.758, 6.538, 18.098], [3.119, 5.47, 9.907], [5.448, 10.336, 14.912], [0.098, 8.379, 15.313], [8.916, 1.987, 13.508], [4.246, 5.787, 12.193], [3.435, 6.654, 14.824], [4.077, 10.126, 17.835], [5.719, 4.838, 14.09]]}, "structure_after_r2SCAN": {"cell_angstrom": [10.5, 10.5, 29.0], "elements": "O O O Si O Si Si Si Si O O O Si O O Si O O Si O Si O O Si O Si O Si O Si O O O O O Si O O Si O Si O O O O O O Si O O O O O O O Si O Si Si Si Si O Si O O O O O Si O O O O Hf O Hf Hf O O O O O O O O O Hf Hf O O O Hf O Hf O O O O Hf O Hf O O O Hf O Hf Hf O O O O Hf Hf Hf O Hf Hf O Hf O O O Hf Hf Hf O O O Hf O Hf O O O O O O O O Hf O O O O O Gd O In Gd Gd O Gd O Gd O O O O Gd O In O O", "tags": "10100111100101111100001100001000111111010101001000010001111010110101010022122122122221112121112222212211211121221221111211112212122111212111122211111111111111111111", "positions_angstrom": [[5.676, 6.564, 10.072], [8.64, 5.703, 7.616], [2.056, 9.811, 9.332], [5.654, 4.928, 6.806], [6.681, 10.021, 8.915], [5.405, 0.433, 8.825], [9.277, 9.295, 15.45], [4.137, 6.471, 10.543], [1.721, 4.885, 9.292], [6.353, 4.644, 8.252], [8.553, 8.902, 7.497], [1.289, 3.076, 17.439], [1.719, 0.686, 8.597], [7.11, 4.921, 15.562], [7.592, 6.309, 11.94], [10.019, 0.293, 10.893], [3.162, 7.972, 15.891], [1.171, 2.427, 12.5], [2.967, 1.622, 6.028], [2.766, 3.223, 5.716], [8.082, 9.222, 8.995], [2.188, 3.916, 8.085], [7.917, 7.771, 9.703], [1.298, 2.531, 10.928], [8.873, 7.211, 5.468], [7.969, 4.474, 8.462], [9.904, 9.843, 5.456], [2.728, 4.519, 6.67], [4.103, 8.127, 18.737], [0.227, 0.651, 5.998], [0.451, 7.987, 6.838], [4.494, 1.259, 5.534], [6.305, 4.15, 11.392], [9.275, 9.975, 9.732], [8.403, 4.557, 10.007], [3.233, 8.761, 9.001], [0.644, 1.341, 9.899], [6.366, 8.62, 11.671], [8.563, 2.838, 6.075], [2.096, 1.003, 15.433], [8.208, 5.837, 6.045], [5.058, 1.055, 10.288], [2.876, 1.287, 7.622], [3.5, 0.675, 12.473], [8.455, 3.114, 7.688], [5.592, 3.574, 5.94], [3.935, 4.756, 19.283], [9.53, 8.482, 6.284], [0.432, 0.506, 7.613], [6.58, 5.996, 5.998], [1.726, 0.815, 5.335], [3.63, 8.035, 10.421], [4.114, 5.325, 6.932], [0.811, 6.047, 8.624], [7.326, 1.817, 5.659], [6.878, 7.382, 10.858], [4.131, 3.108, 12.157], [3.984, 1.683, 11.327], [5.958, 1.2, 14.536], [1.43, 6.865, 7.372], [5.067, 4.416, 12.369], [1.761, 5.754, 6.221], [7.851, 4.669, 11.54], [0.94, 4.022, 10.393], [8.563, 4.352, 5.389], [2.715, 8.189, 13.232], [5.712, 1.647, 7.773], [4.363, 9.734, 8.386], [5.797, 2.002, 6.202], [8.659, 4.08, 12.748], [2.737, 7.598, 8.002], [9.898, 2.016, 5.693], [7.92, 3.048, 21.276], [9.394, 10.046, 22.66], [9.315, 8.403, 19.342], [9.395, 3.047, 22.66], [1.556, 8.296, 21.557], [9.064, 9.881, 17.036], [0.19, 4.795, 23.028], [2.669, 6.546, 21.273], [9.166, 6.742, 17.494], [5.39, 6.548, 21.079], [8.248, 1.298, 23.089], [2.997, 4.797, 23.087], [7.918, 6.55, 21.276], [3.014, 4.632, 15.087], [5.064, 3.026, 19.012], [2.484, 1.264, 17.52], [0.189, 8.297, 23.031], [7.242, 1.351, 15.54], [5.389, 10.047, 21.079], [5.119, 10.104, 19.008], [4.448, 5.591, 17.049], [0.023, 6.518, 18.979], [0.143, 3.046, 21.072], [5.438, 1.296, 23.036], [2.672, 3.047, 21.272], [8.249, 8.299, 23.089], [4.143, 3.046, 22.663], [3.949, 1.321, 19.136], [6.807, 1.298, 21.564], [2.996, 1.298, 23.086], [4.819, 2.308, 14.924], [7.89, 8.34, 15.355], [6.808, 4.798, 21.562], [5.307, 7.456, 14.192], [5.226, 6.417, 18.944], [7.915, 8.302, 17.935], [0.14, 10.046, 21.073], [9.453, 4.775, 19.197], [0.141, 6.547, 21.074], [8.25, 4.799, 23.088], [7.698, 1.397, 17.569], [6.805, 8.298, 21.566], [1.559, 4.795, 21.557], [1.264, 1.299, 19.362], [2.567, 4.704, 17.755], [2.402, 8.426, 17.643], [9.187, 1.156, 19.038], [4.14, 10.046, 22.663], [6.546, 8.313, 19.511], [8.999, 2.918, 17.347], [6.509, 4.83, 19.408], [5.188, 4.112, 15.857], [1.557, 1.297, 21.556], [9.394, 6.547, 22.66], [6.487, 6.965, 17.405], [5.438, 4.796, 23.033], [6.525, 9.969, 17.548], [4.141, 6.545, 22.663], [5.393, 3.046, 21.078], [-0.081, 10.082, 19.014], [3.782, 3.032, 17.255], [1.24, 10.065, 17.498], [2.996, 8.297, 23.085], [1.323, 8.306, 19.434], [0.189, 1.298, 23.028], [6.494, 1.343, 19.333], [1.357, 4.754, 19.423], [0.448, 9.994, 11.89], [-0.118, 2.996, 18.917], [2.668, 10.047, 21.273], [7.918, 10.048, 21.276], [5.437, 8.297, 23.038], [9.496, 0.048, 14.431], [9.114, 1.444, 11.476], [1.258, 9.777, 13.939], [2.787, 2.136, 10.304], [7.154, 6.53, 14.311], [5.26, 8.636, 16.116], [2.685, 2.585, 14.169], [6.548, 1.475, 13.069], [4.619, 9.208, 12.744], [6.315, 3.076, 17.373], [7.919, 4.873, 17.629], [1.571, 6.501, 17.56], [3.119, 5.508, 9.794], [5.27, 10.235, 14.614], [0.121, 8.44, 15.239], [8.631, 1.94, 13.492], [4.182, 5.793, 12.026], [3.276, 6.568, 14.372], [3.812, 10.115, 17.361], [5.419, 4.726, 13.868]]}, "run_times": ["melt and quench of 2 cells with the learned potential PET-MAD, 64 runs (164 atoms): 2,525 to 8,018 s each on 4 vCPUs (AMD EPYC, Intel Xeon).", "r²SCAN relaxation in VASP, 128 runs (164 atoms): 1,011 to 12,956 s each on 16 vCPUs (AMD EPYC, Intel Xeon).", "HSE06 single point in VASP, 4 runs (164 atoms): 1,352 to 2,880 s each on 16 vCPUs (AMD EPYC)."]}